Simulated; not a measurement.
{"formula": "GaSe", "space_group": "P6_3/mmc", "property": "electric field gradients and quadrupole couplings", "method": {"name": "r²SCAN+rVV10", "program": "dft", "known_error": "In our tests on 74 crystals, 83 quadrupole couplings of various elements lay typically 10% from the measured ones, and within 25% four times in five, though small ones can be far off."}, "notes": ["The gradients are for atoms at rest. Vzz is the tensor's principal value of largest size. A coupling is the size of eQVzz/h, for the isotope's tabulated quadrupole moment Q (Stone, IAEA, INDC(NDS)-0833, 2021).", "The remaining notes are on the crystal's structure and ground state.", "The gap in r²SCAN+rVV10 is typically 20 to 30% too narrow, by our tests."], "values": {"sites": {"Ga": {"Vzz_1e21_V_per_m2": -8.46, "asymmetry": 0.0, "Vzz_axis": "along c (towards a neighbouring Ga)", "isotope": "69Ga", "quadrupole_coupling_size_MHz": 35.0, "highest_NQR_line_MHz": 17.5}, "Se": {"Vzz_1e21_V_per_m2": -10.1, "asymmetry": 0.0}}}, "structure": {"cell": {"a": 3.754, "c": 16.118}, "sites": [["Ga", "4f", "1/3", "2/3", 0.1746], ["Se", "4f", "1/3", "2/3", 0.6027]], "relaxed_in": "r²SCAN+rVV10", "starting_structure": "a measured one from the Crystallography Open Database"}, "ground_state": {"method": "r²SCAN+rVV10", "program": "dft", "energy_above_hull_meV_per_atom": 0, "magnetic_order": "none"}, "notes_on_the_results": {"notes": ["By Löwdin's projections, Ga's p orbital along the axis of Vzz holds 0.75 electrons, and the two across it 0.53 each on average. These counts move charge from anions to cations, so they compare only between sites with like neighbours, and to about 0.03 electron. They can explain a change of tens of percent in a gradient, but no smaller one."]}, "run_times": {"this_property": ["r²SCAN+rVV10 single point with electric field gradients (8 atoms, 300 k-points): 13 s on 4 vCPUs (Intel Xeon).", "r²SCAN+rVV10 single point (8 atoms, 300 k-points): 8 s on 4 vCPUs (AMD EPYC).", "Together these used 84 vCPU-seconds."]}}